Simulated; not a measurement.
{"formula": "Ac3SbS6", "space_group": "Cmc2_1", "property": "orbital make-up of the electronic states", "method": {"name": "r²SCAN+rVV10, with Löwdin's projections of the states", "program": "our DFT code", "known_error": "In our tests on 61 crystals, our DFT code and VASP agreed within 0.05 eV on a centre and 1 point on a share nine times in ten, but another choice of orbitals often changes a share by 10 to 60% of itself, and typically moves a centre by 0.1 eV, or by 0.3 for an early metal's d and 0.7 for a metal's p."}, "notes": ["Our DFT code projects the states on free atoms' orbitals, made orthogonal by Löwdin's method, and our own script averages over energy, so counts and shares are approximate.", "A shell's centre is the mean energy of the middle 80% of its filled states, over all its element's atoms, and its marks are the means around their 10% and 90% points. Its count includes its share of the bonds, so a formally empty shell has one too.", "Energies are from the valence-band top, and states are counted down to −12 eV, or −17 for Ac 6d, Sb 5s, Sb 5p and S 3p. A shell may have gaps between its marks, so its centre is a mean and needn't be a level. Weight in a distant band can pull a mark far out, and the centre too.", "The shares of the highest filled and the lowest empty state are means over any states that are degenerate with them. Those within 0.3 eV can differ, since a flatter band nearby can outweigh that state.", "The rest of the states lies in shells that aren't named, such as most elements' outer s, or in no orbital, as between the atoms. Most metals' empty p shells aren't projected on, so their neighbours' counts and shares take in part of that weight.", "The d shell of Ac is wide enough to take in part of the neighbours' states, so its weight in the filled states can be too high.", "The f shell of Ac is empty in the free atom, so its count is mixed in from other states, and its weight in the filled states depends much on the projection.", "r²SCAN puts the empty f levels of Ac too low, so their share of the lowest empty states can be too high.", "These states are calculated without spin–orbit coupling, which would split Sb 5p.", "The remaining notes are on the crystal's structure and ground state.", "The gap in r²SCAN+rVV10 is typically 20 to 30% too narrow, by our tests."], "structure": {"cell": {"a": 11.414, "b": 14.275, "c": 7.249}, "sites": [["Ac", "4a", 0, 0.1011, 0], ["Ac", "8b", 0.1866, 0.3963, 0.0735], ["Sb", "4a", 0, 0.3281, 0.6031], ["S", "4a", 0, 0.2704, 0.2338], ["S", "4a", 0, 0.4831, 0.8258], ["S", "8b", 0.1576, 0.2443, 0.7705], ["S", "8b", 0.1632, 0.0213, 0.2853]], "relaxed_in": "r²SCAN+rVV10", "starting_structure": "a calculated one from the Alexandria database"}, "values": {"filled_shells": {"Ac 6d": {"electrons_per_atom": 1.7, "centre_eV": null, "lower_mark_eV": null, "upper_mark_eV": -1.2}, "Ac 5f": {"electrons_per_atom": 0.5, "centre_eV": -2.56, "lower_mark_eV": -10.2, "upper_mark_eV": -0.7}, "Sb 5s": {"electrons_per_atom": 1.9, "centre_eV": -8.04, "lower_mark_eV": -13.0, "upper_mark_eV": -0.4}, "Sb 5p": {"electrons_per_atom": 2.3, "centre_eV": null, "lower_mark_eV": null, "upper_mark_eV": -2.0}, "S 3p": {"electrons_per_atom": 4.6, "centre_eV": -2.05, "lower_mark_eV": -4.1, "upper_mark_eV": -0.8}}, "shares_within_0.3_eV_of_the_valence_band_top_percent": {"S 3p": 66, "Sb 5s": 16, "Ac 6d": 7, "Sb 5p": 4, "Ac 5f": 4, "the rest": 3}, "shares_within_0.3_eV_of_the_conduction_band_bottom_percent": {"Sb 5p": 35, "Ac 6d": 29, "S 3p": 19, "Ac 5f": 6, "the rest": 10}, "shares_of_the_highest_filled_state_percent": {"S 3p": 65, "Sb 5s": 19, "Ac 6d": 5, "Ac 5f": 4, "Sb 5p": 4, "the rest": 4}, "shares_of_the_lowest_empty_state_percent": {"Sb 5p": 33, "Ac 6d": 30, "S 3p": 21, "Ac 5f": 6, "the rest": 10}}, "ground_state": {"method": "r²SCAN+rVV10", "program": "our DFT code", "energy_above_hull_meV_per_atom": 40, "magnetic_order": "none"}, "notes_on_the_results": {"notes": ["Part of Ac 6d lies far down, among the s bands, which pull its lower mark down to −12.2 eV, and can pull its centre too, which comes out at −3.89 eV, so neither is given as a value.", "Part of Sb 5p lies far down, among the s bands, which pull its lower mark down to −11.5 eV, and can pull its centre too, which comes out at −4.38 eV, so neither is given as a value."]}, "run_times": {"this_property": ["Our DFT code, r²SCAN+rVV10 single point with density of states (20 atoms, 36 k-points, 392-point k-mesh for the density of states): 7.4 min on 16 vCPUs (Intel Xeon)."]}}